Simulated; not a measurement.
{"formula": "RbAgCeBr5", "space_group": "C2/c", "property": "magnetic ground state among collinear orders", "method": {"name": "r²SCAN+U (U = 1 eV on Ce)", "program": "dft", "known_error": "On oxides and halides of Ce and uranium we have tested it on only two measured magnets, which are too few to give its error."}, "notes": ["The moments are spins alone, and a site's is that within a sphere whose radius is about 0.4 of its atom's shortest bond.", "The electrons with a U may settle in several states, and this is the lowest that a search found in this cell. The moment on Ce is the spin alone, without the orbital moment, which opposes the spin and is usually larger.", "In our tests on UO₂, CeO₂ and CeF₃, the gap in r²SCAN+U was about 1 to 3 eV too narrow (against the measured gaps in Chen and Kaltsoyannis, J. Phys. Chem. C 126, 11426, 2022; Lukens et al., Chemical Science, 2023; and Itoh et al., Journal of Luminescence, 2009)."], "caution": "Some of these results are doubtful; see the notes after them.", "values": {"magnetic_order": "ferromagnetic", "kind_of_order_is_decided_in_this_method": false, "net_moment_μB_per_formula_unit": 1.0, "magnetisation_T": 0.038, "site_moments_μB": {"Ce": 1.01}, "list_of_orders": [{"order": "spins opposed in all of the Ce–Ce pairs at 5.41 Å and all at 8.01 Å", "energy_meV_per_magnetic_atom": -0.7}, {"order": "spins opposed in none of the Ce–Ce pairs at 5.41 Å and all at 8.01 Å", "energy_meV_per_magnetic_atom": -0.6}, {"order": "spins opposed in half of the Ce–Ce pairs at 5.41 Å and none at 8.01 Å", "energy_meV_per_magnetic_atom": -0.5}, {"order": "spins opposed in all of the Ce–Ce pairs at 5.41 Å and none at 8.01 Å", "energy_meV_per_magnetic_atom": -0.4}, {"order": "parallel spins", "energy_meV_per_magnetic_atom": 0}]}, "structure": {"cell": {"a": 9.41, "b": 12.956, "c": 10.818, "beta": 110.87}, "sites": [["Rb", "4e", 0, 0.3583, 0.25], ["Ag", "4e", 0, 0.6848, 0.25], ["Ce", "4a", 0, 0, 0], ["Br", "4e", 0, 0.0886, 0.25], ["Br", "8f", 0.1216, 0.2009, 0.6063], ["Br", "8f", 0.1877, 0.4337, 0.9489]], "relaxed_in": "r²SCAN+U (U = 1 eV on Ce)", "starting_structure": "a calculated one from the Alexandria database"}, "ground_state": {"method": "r²SCAN+U", "program": "dft", "energy_above_hull_meV_per_atom": 45}, "notes_on_the_results": {"notes": ["By their coarse meshes of k-points, the list's energies can be several meV off.", "The lowest orders that were compared lie within 1 meV per magnetic atom of each other, so in this method the crystal would order only below about 10 K, if at all, unless other pairs of spins couple more strongly.", "The magnetic order is undecided, since the lowest states are too close to rank with confidence. One of them has opposed spins and no net moment, and the values are for another.", "No state is clearly lower than this one, of those found from eight collinear starts. The list's distances and energies, per Ce, are from rougher runs with fewer k-points, on the structure relaxed from parallel spins. With the full k-points, and relaxed only where that promised a gain, the best other state lies 0.2 meV per Ce lower. That is so slight that parallel spins are shown by convention. The gap depends on the order: in r²SCAN+U and on the same k-points, another state, with opposed spins and no net moment, has a gap that is 0.05 eV wider. The list leaves out further states, from −0.1 up."]}}